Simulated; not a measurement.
{"formula": "NaBeF3", "space_group": "C2/c", "property": "band gap", "method": {"name": "HSE06, without phonons or spin–orbit coupling, but for the values that name the coupling", "program": "dft"}, "notes": ["Coordinates of k are in the reciprocal axes of the conventional cell."], "structure": {"cell": {"a": 9.666, "b": 9.353, "c": 4.978, "beta": 100.91}, "sites": [["Na", "4e", 0, 0.098, 0.25], ["Na", "4e", 0, 0.6984, 0.25], ["Be", "8f", 0.2095, 0.4128, 0.2731], ["F", "8f", 0.1309, 0.0948, 0.6706], ["F", "8f", 0.1344, 0.2781, 0.1672], ["F", "8f", 0.1572, 0.4644, 0.5466]], "relaxed_in": "r²SCAN", "starting_structure": "a guess, made by putting other elements into another crystal's structure, and relaxing or resizing it with learned potentials"}, "values": {"band_gap_eV": 9.54, "gap_type": "indirect, but nearly direct", "valence_top_at": "zone-boundary point k = (1, 0, 0)", "conduction_bottom_at": "Γ", "least_direct_gap_eV": 9.55, "least_direct_gap_at": "Γ", "band_gap_with_spin_orbit_eV": 9.54}, "ground_state": {"method": "r²SCAN", "program": "dft", "energy_above_hull_meV_per_atom": 0, "band_gap_eV": 8.11, "magnetic_order": "none"}, "notes_on_the_results": {"notes": ["Spin–orbit coupling doesn't change the gap in r²SCAN on this structure, and so is taken not to change HSE06's."], "on_the_method": {"known_error": "In our tests on 19 halides to which it gave over 6 eV, HSE06 was 2 eV narrower than the measured gap on average."}}, "run_times": {"this_property": ["HSE06 single point with band energies (20 atoms, 30 k-points, bands at 4 k-points): 14 s on 16 vCPUs (Intel Xeon).", "r²SCAN+SOC single point with band energies (20 atoms, 40 k-points, with a search for the band edges over many further k-points): 8 s on 16 vCPUs (AMD EPYC).", "Together these used 5.9 vCPU-minutes.", "Of these, the runs added for a study of the band edges with spin–orbit coupling (methods run: r²SCAN+SOC) used 2.1 vCPU-minutes.", "A calculation may also rest on runs that weren't added for it."]}}